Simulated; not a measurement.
{"formula": "YPt4Zn8", "space_group": "I4/mmm", "property": "electric field gradients and quadrupole couplings", "method": {"name": "r²SCAN", "program": "dft", "known_error": "These runs use's own PAW data, which differ from the ground state's."}, "notes": ["The gradients are for atoms at rest. Vzz is the tensor's principal value of largest size. A coupling is the size of eQVzz/h, for the isotope's tabulated quadrupole moment Q (Stone, IAEA, INDC(NDS)-0833, 2021). A site's number counts its element's sites in the structure's order.", "Spin–orbit coupling is left out, which can move the gradients at and beside Pt. In our tests it moved some heavy elements' by next to nothing, and Bi's in Bi₂Se₃ by over half.", "We haven't compared a gradient at Pt with measurement, so the known error doesn't cover it."], "caution": "Some of these results are doubtful; see the notes after them.", "structure": {"cell": {"a": 8.673, "c": 5.453}, "sites": [["Y", "2a", 0, 0, 0], ["Pt", "8f", 0.25, 0.25, 0.25], ["Zn", "8i", 0.3484, 0, 0], ["Zn", "8j", 0.2833, 0.5, 0]], "relaxed_in": "r²SCAN", "starting_structure": "a calculated one from the Alexandria database"}, "values": {"sites": {"Y": {"Vzz_1e21_V_per_m2": 4.01, "asymmetry": 0.0}, "Pt": {"Vzz_1e21_V_per_m2": -17.3, "asymmetry": 0.6, "Vzz_axis": "along c (towards a neighbouring Pt)"}, "Zn1": {"Vzz_1e21_V_per_m2": -5.4, "asymmetry": 0.01, "isotope": "67Zn", "quadrupole_coupling_size_MHz": 15.9, "highest_NQR_line_MHz": 4.78}, "Zn2": {"Vzz_1e21_V_per_m2": -7.01, "asymmetry": 0.87, "isotope": "67Zn", "quadrupole_coupling_size_MHz": 20.7, "highest_NQR_line_MHz": 5.59}}}, "ground_state": {"method": "r²SCAN", "program": "dft", "energy_above_hull_meV_per_atom": 52, "magnetic_order": "none"}, "notes_on_the_results": {"notes": ["By Löwdin's projections in the DFT code, Pt's d orbitals hold 9.28 electrons, and dxy + dx²−y² − (dxz + dyz)/2 − dz² is +0.11, with z along the axis of Vzz. These counts move charge from anions to cations, so they compare only between sites with like neighbours, and to about 0.03 electron. A positive imbalance makes Vzz more positive, but uneven p orbitals, which aren't counted, often outweigh it.", "The gradient at Pt is what is left of large parts that cancel.", "At Y, Zn1 and Zn2, a coarser mesh of k-points may change the gradient by up to a quarter, or by 0.04 × 10²¹ V/m² where it is small.", "Where the asymmetry is near 1, Vzz's sign and axis say little."]}, "run_times": {"this_property": ["r²SCAN single point with electric field gradients (13 atoms, 1,215 k-points): 34 s on 4 vCPUs (Intel Xeon).", "r²SCAN single point with electric field gradients on a coarser k-mesh as a check (13 atoms, 500 k-points): 46 s on 4 vCPUs (Intel Xeon).", "r²SCAN single point (13 atoms, 500 k-points): 82 s on 4 vCPUs (Intel Xeon).", "Together these used 11 vCPU-minutes."]}}